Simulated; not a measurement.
{"formula": "Pt2Ge", "space_group": "P-62m", "property": "relaxed structure and formation energy", "method": {"name": "r²SCAN", "program": "our DFT code", "known_error": "On alloys and other crystals with few anions or none in our tests, it missed measured formation enthalpies by 0.05 eV per atom and volumes by 1.5% on average."}, "notes": ["A learned potential took the relaxation's first steps, and DFT finished it. No distortion of lower symmetry was looked for, except any that an order of spins or orbitals brings, so the crystal may be unstable against one.", "The values with spin–orbit coupling rest on a further run, with no atom moved. All the others leave it out. In our tests on six compounds, our DFT code and VASP differed by 0.01 eV per atom on average in the coupling's effect on the formation energy.", "The hull is built from a list of measured and predicted phases of these elements, in the same method. Most of those were relaxed by a learned potential and then loosely by DFT, which in a few left the potential's cell as it was.", "In our tests the cohesive energies of 22 transition metals missed by 0.4 eV per atom on average, and a compound carries its elements' errors in proportion.", "The states at the Fermi level are averaged over about 0.1 eV.", "A label such as Pt1 counts that element's sites, in the structure's order.", "The formation energy is relative to fcc Pt and diamond Ge.", "A real form can lie above another if it is made at high pressure or temperature. DFT can also misrank two forms, as r²SCAN puts rutile above anatase, and hcp Co above bcc."], "structure": {"cell": {"a": 6.724, "c": 3.558}, "sites": [["Pt", "3f", 0.3783, 0, 0], ["Pt", "3g", 0.7172, 0, 0.5], ["Ge", "1a", 0, 0, 0], ["Ge", "2d", "1/3", "2/3", 0.5]], "relaxed_in": "r²SCAN", "before_relaxation": {"source": "a calculated one from the Materials Project", "space_group": "P-62m", "cell": {"a": 6.744, "c": 3.541}, "sites": [["Pt", "3f", 0.3782, 0, 0], ["Pt", "3g", 0.7169, 0, 0.5], ["Ge", "1a", 0, 0, 0], ["Ge", "2d", "1/3", "2/3", 0.5]]}}, "values": {"formation_energy_eV_per_atom": -0.359, "energy_above_hull_meV_per_atom": 68, "cohesive_energy_eV_per_atom": 5.44, "band_gap_eV": 0.0, "states_at_fermi_level_per_eV_per_atom": 0.19, "unenhanced_sommerfeld_coefficient_mJ_per_K2_per_mol_of_atoms": 0.45, "density_g_per_cm3": 16.55, "volume_Å3_per_atom": 15.48, "magnetic_order": "none", "formation_energy_with_spin_orbit_eV_per_atom": -0.309, "band_gap_with_spin_orbit_eV": 0.0, "states_at_fermi_level_with_spin_orbit_per_eV_per_atom": 0.2, "dimensions_of_bonding": 3, "is_polar": false, "nearest_neighbours_Å": {"Pt–Ge": 2.43}, "neighbours": {"Pt1": "5 Ge (1 at 2.54 and 4 at 2.76 Å) and 6 Pt (2 at 2.89 and 4 at 2.90 Å)", "Pt2": "4 Ge (2 at 2.43 and 2 at 2.60 Å) and 6 Pt (2 at 2.89 and 4 at 2.90 Å)", "Ge1": "9 Pt (3 at 2.54 and 6 at 2.60 Å) [tricapped trigonal prism]", "Ge2": "9 Pt (3 at 2.43 and 6 at 2.76 Å)"}, "shortest_distances_of_other_pairs_Å": {"Ge–Ge": 3.56}, "lowest_mixture_of_other_formulas": [{"formula": "Pt5Ge2", "space_group": "C2/c", "share_of_atoms": 0.583, "formation_energy_eV_per_atom": -0.363, "structure_is_from": "OQMD"}, {"formula": "Pt3Ge2", "space_group": "Pnma", "share_of_atoms": 0.417, "formation_energy_eV_per_atom": -0.439, "structure_is_from": "the Materials Project"}], "energy_above_that_mixture_meV_per_atom": 35}, "notes_on_the_results": {"notes": ["The crystal lies 68 meV per atom above another structure of this formula, one built by analogy with a form of Pt₂Si, in space group I4/mmm. That structure has a formation energy of −0.428 eV per atom and 16.6 Å³ per atom, and is listed with 3 atoms in its primitive cell. On its own mesh of k-points, that structure's gap is zero in r²SCAN.", "The relaxed crystal is itself among the listed phases, one from the Materials Project, and the Materials Project or the COD lists a sample in its space group.", "No lower state came from starting with parallel spins.", "Its electrons could fill whole bands, but these overlap the next by at least 1.41 eV."]}, "run_times": {"relaxation_and_ground_state": ["Our DFT code, r²SCAN single point, 5 runs (9 atoms): from 10 s (270 k-points, light settings) to 55 s (270 k-points, spin-polarised, light settings) on 4 vCPUs, summing to 2.5 min.", "Our DFT code, r²SCAN relaxation (9 atoms, 396 k-points, 6 steps): 77 s on 4 vCPUs (AMD EPYC).", "Our DFT code, r²SCAN single point with band energies (9 atoms, 396 k-points, bands at 148 k-points): 47 s on 4 vCPUs (Intel Xeon).", "Our DFT code, r²SCAN single point with density of states (9 atoms, 200 k-points, 1,600-point k-mesh for the density of states): 30 s on 4 vCPUs (Intel Xeon).", "Our DFT code, r²SCAN+SOC single point with density of states (9 atoms, 200 k-points, 1,600-point k-mesh for the density of states): 47 s on 16 vCPUs (AMD EPYC).", "Together these used 33 vCPU-minutes."]}}